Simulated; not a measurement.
{"formula": "Ca5AgZn4", "space_group": "P4/mmm", "property": "optical response and colour of a metal", "method": {"name": "r²SCAN", "program": "dft", "known_error": "In our tests on 21 metals, its reflectance near 633 nm missed the measured one by 4 percentage points in the median, but by 19 to 28 in copper, TiN and AuAl₂, and in an earlier test by 38 in VN."}, "notes": ["The spectrum is that of independent particles, without local fields or spin–orbit coupling. The free electrons' damping isn't calculated, but taken as 0.1 eV. The transitions between bands are smeared by 0.1 eV, and their lifetimes, which would smooth peaks and dips, are left out.", "A reflectance is a flat surface's at normal incidence, and the colour is that of its mirror reflection in daylight. They and ε are means over polarisations. The film is free-standing and has that mean ε, and the sunlight is AM1.5G. The sphere is far smaller than the wavelength, and a value for a range is a mean over photon energy. The dip is the lowest clear local minimum from 390 to 750 nm, and its place is only rough.", "The lowest plasmon is taken as the first energy at which ε₁ rises through zero with an ε₂ under 2, or under 5 if that zero is sharp. The strongest peak of energy loss can lie far higher."], "values": {"unscreened_plasma_energy_of_free_electrons_eV": 5.77, "least_unscreened_plasma_energy_over_polarisations_eV": 5.53, "polarisation_of_plasmon_and_onset": "none, as they are those of the mean ε", "lowest_plasmon_eV": 7.21, "interband_onset_eV": null, "reflectance_percent": {"450 nm": 54, "550 nm": 51, "633 nm": 52, "650 nm": 58}, "permittivity_at_633_nm": {"ε1": -3.9, "ε2": 5.7}, "dip_in_reflectance": {"wavelength_nm": 600, "reflectance_percent": 47}, "interband_ε2": {"0.5 eV": 43, "0.75 eV": 17, "1 eV": 7.9, "1.25 eV": 5.8, "1.5 eV": 4.5, "2 eV": 5.8, "3 eV": 5.8, "5 eV": 3.5}, "plasmonic_quality_−ε1/ε2_at_633_nm": 0.68, "colour_CIELAB": {"L*": 76, "a*": 2, "b*": -3, "C*": 3}, "sunlight_absorbed_by_an_opaque_piece_percent": 29, "daylight_through_a_10_nm_film_percent": 46, "width_of_hyperbolic_range_eV": 0.0, "absorption_of_a_small_sphere_in_water_um2_per_um3": {"400 to 700 nm": 36, "700 to 1350 nm": 5.1}, "mean_interband_ε2_from_800_to_2500_nm": 13}, "structure": {"cell": {"a": 3.658, "c": 18.327}, "sites": [["Ca", "1a", 0, 0, 0], ["Ca", "2g", 0, 0, 0.1987], ["Ca", "2g", 0, 0, 0.3975], ["Ag", "1d", 0.5, 0.5, 0.5], ["Zn", "2h", 0.5, 0.5, 0.0995], ["Zn", "2h", 0.5, 0.5, 0.2975]], "relaxed_in": "r²SCAN", "starting_structure": "a calculated one from the Alexandria database"}, "ground_state": {"method": "r²SCAN", "program": "dft", "energy_above_hull_meV_per_atom": 30, "magnetic_order": "none"}, "notes_on_the_results": {"notes": ["The free electrons' plasma energy is 5.77 eV (5.9 across c and 5.5 along c). With the transitions between bands, the lowest plasmon lies at 7.21 eV, where the mean ε₁ rises through zero and ε₂, with the free electrons' part, is 1.9. By axis, the lowest plasmons are: 7.22 eV across c and 7.13 eV along c.", "Up to 8 eV, the mean ε₂ of the transitions between bands has local peaks of 8.5 at 2.6 eV, 5.1 at 4.6 eV and 3.0 at 7.5 eV. It is already over 1 at 0.3 eV, the lowest energy that is looked at, so no onset is given. A clear window, in which it stays under 1 just above the plasmon, is looked for only where the plasmon lies under 5 eV.", "At 633 nm, depending on the polarisation, it reflects 52% across c and 54% along c, a contrast of 2 points.", "Between 0.5 and 5 eV, a small sphere of it in water absorbs with its most prominent peak at 3.68 eV, where its cross-section for each volume is 87 μm² per μm³ and ε is −2.1 + 3.8i for the polarisation that absorbs most. By 5 eV that cross-section has risen further, to 138. The sphere's plasmon needs ε₁ near −3.5 and a small ε₂.", "From 7.33 eV to 7.48 eV, ε₁ is negative for one polarisation and positive for another, and that is the widest of several such stretches. But to count as hyperbolic it has to be larger in size than ε₂ in both, and no such range is 0.05 eV wide. Within that stretch it comes nearest at 7.40 eV, where ε is 0.32 + 2.5i across c and −0.39 + 2.9i along c."]}, "run_times": {"this_property": ["r²SCAN single point with independent-particle optics (10 atoms, 288 k-points, 156 bands, k·p interpolation between the k-points): 96 s on 4 vCPUs (AMD EPYC)."]}}